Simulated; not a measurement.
{"formula": "Mg2GeSiN4", "space_group": "Pmn2_1", "property": "point defect", "of": {"defect": "Al on Mg's site"}, "method": {"name": "r²SCAN supercell at one k-point, searched from several starting structures in PBEsol, corrected for its size, and set against HSE06's band edges", "program": "VASP 6.6.1, with our DFT code for the band edges and the permittivity, and pydefect 0.10.1 for the correction", "known_error": "Twenty donors' levels were 0.15 eV from measured ones on average, but the seven deeper than 0.1 eV were 0.4 off and the worst 1.4; formation energies were 0.5 eV off for Schottky and Frenkel pairs, nearly all in halides, and a like calculation of neutral oxygen vacancies was 0.8 eV off."}, "notes": ["Charges from +1 to −1 were calculated, in a supercell of 64 atoms whose images lie 9.8 Å apart. There, at one mean-value k-point, away from Γ, VASP relaxed twelve defect structures with PBEsol, and then, with r²SCAN, the best at each charge that the defect held. A relaxation stops, often at its first step in the second functional, once it is predicted to gain under 4 meV more in the first or 8 meV in the second, and that gain is counted. One that runs out of steps may have up to 50 meV left. The size correction (after Kumagai and Oba) uses a static permittivity of 7.2 to 9.1 by axis.", "The remaining notes are on the crystal's structure and ground state.", "The gap in r²SCAN is typically 20 to 30% too narrow, by our tests."], "caution": "Some of these results are doubtful; see the notes after them.", "structure": {"cell": {"a": 6.137, "b": 5.701, "c": 5.083}, "sites": [["Mg", "4b", 0.2497, 0.1688, 0], ["Ge", "2a", 0, 0.3494, 0.4904], ["Si", "2a", 0, 0.657, 0.99], ["N", "2a", 0, 0.377, 0.1261], ["N", "2a", 0, 0.6393, 0.6487], ["N", "4b", 0.2395, 0.8121, 0.0858]], "relaxed_in": "r²SCAN", "starting_structure": "a calculated one from the Alexandria database"}, "values": {"host_band_gap_eV": 3.97, "stable_charges": null, "transition_levels": [{"charges": "+1/0", "above_valence_band_eV": null, "below_conduction_band_eV": null}, {"charges": "0/-1", "above_valence_band_eV": null, "below_conduction_band_eV": null}], "formation_energy_with_fermi_level_at_valence_band_top_eV": {"+1": -1.43, "0": null, "-1": 5.78}, "formation_energy_with_fermi_level_in_mid_gap_eV": 0.55, "growth_for_these_energies": {"favours_the_defect": "most", "chemical_potentials_from_elements_at_0_K_eV": {"Al": -2.23, "Mg": -0.88}, "in_equilibrium_with": ["the phases into which the crystal would decompose, in its place", "elemental Ge", "N₂ gas at 1000 K and 1 bar", "solid MgGeN₂ from the Materials Project", "solid AlN from the Materials Project"]}, "unpaired_electrons": {"+1": 0, "0": 1, "-1": 0}}, "ground_state": {"method": "r²SCAN", "program": "our DFT code", "energy_above_hull_meV_per_atom": 55, "magnetic_order": "none"}, "notes_on_the_results": {"notes": ["Aligned by the mean electrostatic potential, HSE06's valence-band top lies 0.70 eV below r²SCAN's, and its conduction-band bottom 0.18 eV above r²SCAN's, whose gap is 3.09 eV with the supercell's settings. Unless it is said below, a deep level stays put while those edges move, so its depth changes by that edge's shift.", "At a charge of +1, it has 4 N at 1.89 to 1.95 Å, where Mg had 4 N at 2.03 to 2.11 Å. At a charge of −1, it has 4 N at 1.81 to 1.94 Å, where Mg had 4 N at 2.03 to 2.11 Å, and one N atom has moved 1.2 Å off its site. At a charge of 0 the defect has the localised electron. 34% of its orbital is on one Ge, with 44% in all on three N nearby. The Ge's 4 bonds to N, of 1.84 to 1.96 Å, lengthen by between 0.06 and 0.33 Å.", "These energies put the crystal 55 meV per atom above its competing phases of other formulas, so it is taken as level with them, which narrows the chemical potentials' range or fixes them.", "The following capture's numbers are only for information, and aren't settled, since the energy of one of its two charges isn't. At a charge of 0 the defect can capture a hole from the valence-band top, which frees 3.60 eV. The atoms then move, by 2.5 amu^½ Å in mass-weighted distance, and give 1.45 eV to phonons, so the emission peaks at 2.15 eV. Of that relaxation, 0.20 eV is the correction for the cell's size, mostly for the ions' polarisation beyond it. The motion and its forces are only those within the cell. By the forces that set off that motion, the phonons' mean energy is 63 meV, and so the Huang–Rhys factor is 23. That makes the band 0.71 eV wide at half its height in the cold, and 0.78 eV at 300 K. The two states' parabolas cross 0.80 eV up, which is the classical barrier to capture without light. Any error in HSE06's gap passes into these energies.", "At a charge of 0 the electron is loosely trapped. In our tests such ones came out up to 1.1 eV deeper than in HSE06, so that charge's energy and levels aren't settled.", "These numbers aren't settled, and are only for information. The charges that came out stable are +1, 0 and −1. With the Fermi level at the valence-band top, the formation energy came out at 2.16 eV at a charge of 0. A localised carrier's energy is from an orbital of the distorted cell without it, and moves with its band edge from r²SCAN to HSE06. Counted from the valence-band top, the runs put the level (+1/0) at 3.60 eV and the level (0/−1) at 3.61 eV.", "N₂ is taken as no richer than at 1000 K and 1 bar, and all else is at 0 K. With the Fermi level less than 1.43 eV above the valence-band top its energy is below zero, so it would form until it had pushed the Fermi level back. No growth is in equilibrium with so unstable a crystal. Its own atoms' chemical potentials are on average 0.05 eV higher than those that are used, and one element's may be many times that, which would shift the formation energies, but not the levels.", "Only the nearest neighbours are listed, so longer bonds may be left out. HSE06 often makes so wide a gap too narrow, by a few tenths of an eV or, in the widest, by over 2 eV, so levels may lie further from one edge or both than is given, and one just inside the true gap may be missed. The edges' error also passes into the formation energies of charged states, and of those with a shallow or localised carrier."]}, "run_times": {"this_property": ["Our DFT code, r²SCAN single point (16 atoms, 54 k-points): 10 s on 4 vCPUs (Intel Xeon 6975P-C).", "Our DFT code, HSE06 single point (16 atoms, 36 k-points): 36 s on 16 vCPUs (Intel Xeon).", "Our DFT code, r²SCAN single point with band energies (16 atoms, 108 k-points, bands at 4 k-points): 10 s on 4 vCPUs (AMD EPYC 9R45).", "Our DFT code, r²SCAN DFPT Γ-point phonons, permittivity and Born charges with their ground state (16 atoms, 54 k-points, further k-points of its own for the field's response): 78 s on 4 vCPUs (AMD EPYC 9R45).", "pydefect, finite-size charge corrections, 18 runs: 2 to 3 s each on 4 vCPUs, summing to 45 s.", "Its runs, timed or not, include those on the perfect crystal, and any on an element, but not those behind its hull of competing phases."]}}